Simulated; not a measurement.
{"formula": "Tl3TmBi2Te6", "space_group": "C2/m", "property": "effective masses", "method": {"name": "r²SCAN+rVV10 without spin–orbit coupling or phonons, as the bare bands' conductivity masses, averaged over each edge's carriers at 300 K", "program": "Our DFT code and BoltzTraP2 26.3.1", "known_error": "We have no test with 4f electrons in the core, and in our tests on two lead chalcogenides, of whose gaps spin–orbit coupling takes much, masses without it were about four times the measured ones or more."}, "notes": ["A carrier's mass is the harmonic mean over directions.", "The distance to the next band is the least at one k-point, among the states within 0.1 eV of the edge.", "Spin–orbit coupling on its heavy atoms can change the masses markedly.", "Real 4f levels, which are left out, can lie within the gap, and then take the place of a band edge.", "Coordinates of k are in the reciprocal axes of the conventional cell.", "The remaining notes are on the crystal's structure and ground state.", "Tm is calculated as trivalent, with its 4f electrons held in the core, so their moment and levels are left out. Its PAW file is pslibrary's, regenerated with an added f projector that was set by agreement with VASP.", "Tm's empty 4f level may really lie below the conduction band, and narrow the gap.", "Without spin–orbit coupling, the gap in r²SCAN+rVV10 of a compound of Pb, Bi or Po can be far wider than the real one, as it is in PbTe and Bi₂Te₃."], "caution": "Some of these results are doubtful; see the notes after them.", "values": {"electron_mass_mₑ": 0.26, "electron_masses_by_direction_mₑ": {"at 11° from [10−1]": 0.12, "along b": 0.56, "at 16° from [101]": 0.68}, "electron_density_of_states_mass_mₑ": 0.42, "effective_density_of_conduction_states_at_300_K_per_cm3": 6.8e+18, "conduction_bottom_at": "zone-boundary point k = (0, 1, 0)", "distance_to_the_next_conduction_band_eV": 0.2, "hole_mass_mₑ": 0.6, "hole_masses_by_direction_mₑ": {"at 2° from the normal to the ab plane": 0.38, "at 2° from a": 0.8, "along b": 0.93}, "hole_density_of_states_mass_mₑ": 1.0, "effective_density_of_valence_states_at_300_K_per_cm3": 2.5e+19, "valence_top_at": "near k = (0, 0.16, 0.5)", "distance_to_the_next_valence_band_eV": 0.76}, "structure": {"cell": {"a": 7.747, "b": 13.424, "c": 8.338, "beta": 108.03}, "sites": [["Tl", "2a", 0, 0, 0], ["Tl", "4g", 0, 0.3317, 0], ["Tm", "2d", 0, 0.5, 0.5], ["Bi", "4h", 0, 0.166, 0.5], ["Te", "4i", 0.2482, 0, 0.7194], ["Te", "8j", 0.2356, 0.3374, 0.7195]], "relaxed_in": "r²SCAN+rVV10", "starting_structure": "a calculated one from the Alexandria database"}, "ground_state": {"method": "r²SCAN+rVV10", "program": "our DFT code", "energy_above_hull_meV_per_atom": 5, "magnetic_order_without_4f_moments": "none"}, "notes_on_the_results": {"notes": ["Spin–orbit coupling, which is left out, may take much of so narrow a gap or invert it, which would make these masses false.", "The remaining notes are on the crystal's structure and ground state.", "A further run in VASP shows that spin–orbit coupling may open, close or invert a gap in the ground state."]}, "run_times": {"this_property": ["Our DFT code, r²SCAN+rVV10 single point with band energies, 6 runs (12 atoms, 4×4×4 k-mesh): from 20 s (bands at 46 k-points) to 51 s (bands at 269 k-points) on 16 vCPUs, summing to 3.2 min.", "BoltzTraP2, band interpolation and Boltzmann transport (12 atoms, 4 bands, 748 irreducible k-points): 22 s on 4 vCPUs (AMD EPYC).", "Together these used 53 vCPU-minutes."]}}